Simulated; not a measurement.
{"formula": "W2NiIr9", "space_group": "P4/mmm", "property": "plasma frequency and Fermi velocity", "method": {"name": "r²SCAN", "program": "The DFT code and BoltzTraP2 26.3.1", "known_error": "In our tests on 28 metals, its plasma frequencies missed the measured ones by 13% in the median and were mostly too high, most of all in the magnets Fe and FeSn, at 1.7 and 2.6 times the measured."}, "notes": ["BoltzTraP2 interpolated the bands from 5016 irreducible k-points. The sums over the Fermi surface are at 300 K, without spin–orbit coupling. The plasma frequency is Drude's, unscreened. All electrons are taken to have one mean free path λ, which isn't calculated. Correlations that make electrons heavier are left out.", "These are the figures of the magnetic order that is given, and can change much with that order."], "caution": "The crystal's structure or ground state is in some doubt; see the notes after the results.", "values": {"plasma_frequency_eV": 3.95, "rms_fermi_velocity_1e5_m_per_s": 3.84, "resistivity_times_mean_free_path_1e-16_ohm_m2": 13.6, "lowest_plasma_frequency_eV": 3.26, "highest_plasma_frequency_eV": 4.26, "resistivity_times_mean_free_path_along_best_axis_1e-16_ohm_m2": 11.7, "resistivity_times_mean_free_path_along_worst_axis_1e-16_ohm_m2": 19.9}, "structure": {"cell": {"a": 3.852, "c": 11.478}, "sites": [["W", "2g", 0, 0, 0.3245], ["Ni", "1a", 0, 0, 0], ["Ir", "1c", 0.5, 0.5, 0], ["Ir", "2e", 0, 0.5, 0.5], ["Ir", "2h", 0.5, 0.5, 0.3335], ["Ir", "4i", 0, 0.5, 0.1674]], "relaxed_in": "r²SCAN", "starting_structure": "a calculated one from the Alexandria database"}, "ground_state": {"method": "r²SCAN", "program": "dft", "energy_above_hull_meV_per_atom": 14, "magnetic_order": "antiferromagnetic"}, "notes_on_the_results": {"notes": ["The plasma frequency is 4.26 eV in the ab plane and 3.26 along c, with a root mean square of 3.95. On their own k-mesh, these sums have 0.58 states per eV and atom at the Fermi level.", "The resistivity times λ is 11.7 × 10⁻¹⁶ Ω m² in the ab plane and 19.9 along c, with a harmonic mean of 13.6.", "The remaining notes are on the crystal's structure and ground state.", "Only some starts reach its moments, and DFT often gives such a metal moments that the real one lacks, so this one's may not be real."]}, "run_times": {"this_property": ["r²SCAN single point with band energies, 44 runs (24 atoms, 320 k-points, spin-polarised): from 70 s (bands at 113 k-points) to 9.7 min (bands at 264 k-points) on 16 vCPUs, summing to 2.1 h.", "BoltzTraP2, band interpolation and Boltzmann transport, 5 runs (24 atoms, 32 bands): from 4 s (55 irreducible k-points) to 27 s (1,921 irreducible k-points) on 4 vCPUs (AMD EPYC), summing to 50 s.", "BoltzTraP2, band interpolation and Boltzmann transport (24 atoms, 32 bands, 5,016 irreducible k-points): 2.3 min on 32 vCPUs (AMD EPYC).", "Together these used 36 vCPU-hours."]}}